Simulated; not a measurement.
{"defect": "a vacancy of O", "passivant": "Cl", "place": "6.5 Å into the amorphous In₂O₃ from interface 1, amorphous In₂O₃ under amorphous HfO₂", "stack": "amorphous HfO₂ on amorphous In₂O₃", "series": ["the passivants of one O vacancy (at O86, a vacancy of O) in a stack of amorphous HfO₂ on amorphous In₂O₃, by the passivant", "Cl at the O vacancy of amorphous In₂O₃ in a stack of amorphous HfO₂ on amorphous In₂O₃, by its depth at interface 1, amorphous In₂O₃ under amorphous HfO₂"], "model": "The clean cell has 250 atoms and is 11.0 × 11.0 Å in the plane. It repeats 14 Å of amorphous In₂O₃ and 12 Å of amorphous HfO₂, with no vacuum. The periodic stack has 14 Å of amorphous In₂O₃ and 12 Å of amorphous HfO₂, with two abrupt interfaces and no hydrogen. Both glasses were melted and quenched together, with walls to keep their cations from mixing, on the learned potential NEP89, and then annealed on the learned potential PET-MAD, while a restraint kept the layers from polarising along the normal. This one was chosen from 8 that r²SCAN relaxed, by their energies, gaps, built-in fields and odd coordinations. r²SCAN aged it by keeping whichever of 420 local disturbances lowered it without ordering the glass further, and relaxed its atoms and its period at a fixed area. It is one model of many possible local structures.", "method": "Plane-wave PAW DFT in our DFT code, with waves that fade out about a cutoff of 510 eV and end at 561, the one k-point (¼, ¼, ¼) and 0.01 eV of Gaussian smearing. The meta-GGA r²SCAN and the screened hybrid HSE06 each relaxed all the atoms, at a fixed lattice. The learned potential PET-MAD, which knows no charge, relaxed 50 starts of the bare defect and 46 with the passivant, and proposed their forms. Rough neutral single points, and then the relaxed states' orbitals, suggested which charges could be stable with the Fermi level between about -0.3 and 2.3 eV on HSE06's scale below. No charge past ±4 was tried, nor past ±2 in a cell that differs from the clean one only by an O atom or an added H. r²SCAN relaxed the likeliest forms, and any that were built by rule, with the charge +2, +1 or 0 when bare and +3, +2, +1 or 0 with the passivant. In each charge that the bare defect or the passivated one held, it also relaxed any new form among the lowest two that another learned potential found from those forms and 32 or more distortions. For the bare and the passivated defect that search had two rounds, whose starts and forms are counted together, repeats included. The second had more and other distortions, and handed up to twice as many forms to r²SCAN. HSE06 relaxed the lowest of them, and further starts. Each charge's lowest state was then solved again with a free spin and a search for lower electronic states. A charge counts only if it stays at the defect, and its periodic images are removed by this study's own solution of Komsa and Pasquarello's model for layered dielectrics. The single points are only of the charges that HSE06 holds. So small a cell can't show a shallow level. A layer's band edges are calculated apart, in the same functional on a k-mesh, and lined up by the potential at its inner atoms. They are the bulk material's, and lack a thin layer's confinement, though a monolayer's are those of the lone sheet. A crystal's have r²SCAN's shift from spin–orbit coupling, which nothing else has, and a glass's lie in the tails of its bands. No energy has vibrations or temperature.", "known_errors": "Against 10 measured activation energies of H₂'s reaction with dangling bonds and of the H's loss, with zero-point terms, HSE06 was 0.35 eV off on average (16% of their size). That missed our marks, but beat predicting no change between like cases. The others' mean misses were: HISS 0.36 eV (17%), r²SCAN 0.39 eV (18%). At the Si and Ge of a channel, its barriers counted from H₂ in the gas were on average 0.33 eV too low (21%), and its energies to free an H atom 0.48 eV too high (18%). Some of the measured barriers count from H₂ dissolved in the oxide, which could move that first error by 0.1 eV (6%) either way. Those are all in Si, SiGe, SiC or SiO₂, and no other material's, passivant's or step's energy was checked. r²SCAN's anharmonic X–H stretches were on average 2.6% from 12 measured ones, some of them on free surfaces. That failed our check, as it did no better between like cases than predicting no change. Against 10 measured levels of dangling bonds at Si and SiC under SiO₂, HSE06 was 0.58 eV off on average (28% of the gap). That failed our check, as it did no better between like cases than predicting no change. On Si its +1/0 levels were on average 0.31 eV too low (28%), and its 0/−1 levels 0.13 eV too high (12%). On SiC those of a C adatom over a second-layer C, which may not be the measured centre, were 2.01 eV too high (62%). Against 46 measured levels of main-group defects in bulk crystals, placed in the middle of such stacks' channels, HSE06 gave a value for 43, and was 0.13 eV off on average (7% of the gap). That missed our marks, but beat predicting no change between like cases. Against 24 measured levels of transition metals placed likewise, HSE06 was 0.18 eV off on average (13% of the gap). That passed our check. Against 9 measured levels in insulators, which are less surely assigned, HSE06 gave a value for 7, and was 0.54 eV off on average (8% of the insulator's calculated gap), mostly too low. That missed our marks, but beat predicting no change between like cases. Against 36 measured valence offsets at insulators, HSE06 was 0.73 eV off on average (36% of their size), mostly too low. That missed our marks, but beat predicting no change between like cases. HSE06's isotropic hyperfine couplings were a median of 22% from 9 measured ones. That missed our marks, but beat predicting no change between like cases. A 4×4 k-mesh moved r²SCAN's formation energies of seven defects by up to 0.03 eV (about 1%) in a stack on Si that is 12 Å wide, and a Si vacancy's by 0.18 eV (about 5%) in one of 11 Å. The search for forms had one round unless the method says two, and it can miss a lower one, above all in a glass. After one round, a harder search put some charge over 0.1 eV lower in r²SCAN in 18 of 70 random defects, by 0.55 eV on average (19% of those formation energies) and up to 1.3. After two, a third round did so in 8 of 50 others, by 0.47 eV on average (23% of those formation energies) and up to 1.0. A state with fewer than two unpaired electrons had our DFT code's light search for lower electronic states, and its standard one lowered none of 180 such states. In 139 defects, VASP's r²SCAN levels on the same structures differed by 0.02 eV on average (0.8% of the first layer's HSE06 gap). In 73 cases drawn at random, a wider search from another seed found a passivated form over 0.1 eV lower in r²SCAN for 21, by up to 3.44 eV (74% of its binding energy). In 69 cases, VASP's r²SCAN binding energy on the same structures differed by 0.03 eV on average (0.5%).", "notes": ["Bare: No vacancy was annealed. An ionic glass can close up around an ionised one, so charge +2 may reach lower forms, which would raise its levels. In two bulk cells of amorphous IGZO, anneals gained 0.5 to 0.9 eV, though much of that may have been the glass's own ageing.", "Bare: A level within about 1 eV of an edge of amorphous In₂O₃ may be that of a carrier which the glass traps by itself, beside the defect.", "Bare: At a level outside the gap of amorphous In₂O₃, one of the two charges would in time give its carrier to those bands. It stays at the defect here, since this thin cell's gap is wider or its own atoms hold it.", "With the passivant: Other charges were tried only in r²SCAN, which gave none that HSE06 took up. This cell can't show a shallow level.", "Bare: In a separate study, in a cell of twice the area, charge +1 didn't stay at the defect or gave no result, so it may be bound only by the small cell."], "conventions": "Edges, levels and orbitals count from each functional's own valence edge of amorphous In₂O₃, where that layer comes nearest to the bare defect. A built-in field makes that edge vary with depth, which moves any energy that changes the charge. A binding energy is what it takes to remove the passivant, and a reaction energy is negative where passivation gives energy off. An energy at an edge or at mid-gap has the Fermi level there in amorphous In₂O₃, and each defect in its lowest held charge. Atoms keep their numbers in the clean stack, added ones follow those, and z runs across the layers. Each near atom is at its periodic image nearest the defect, so a bond may cross the cell's edge. An IAO charge is an atom's charge in our DFT code's intrinsic atomic orbitals.", "band_edges_eV": {"HSE06": {"amorphous In₂O₃": {"valence": 0.0, "conduction": 2.04}, "amorphous HfO₂": {"valence": -0.2, "conduction": 5.36}}, "HISS": {"amorphous In₂O₃": {"valence": 0.0, "conduction": 2.96}, "amorphous HfO₂": {"valence": -0.22, "conduction": 6.14}}, "TASK": {"amorphous In₂O₃": {"valence": 0.0, "conduction": 2.02}, "amorphous HfO₂": {"valence": -0.19, "conduction": 5.13}}, "r²SCAN": {"amorphous In₂O₃": {"valence": 0.0, "conduction": 1.12}, "amorphous HfO₂": {"conduction": 4.26}}}, "binding_energy_eV": {"against a free Cl atom": {"with both in charge +1": {"HSE06": 3.83, "HISS": 4.24, "r²SCAN": 4.09}, "at the valence edge": {"r²SCAN": 2.42}, "at mid-gap": {"HSE06": 2.33, "HISS": 2.41, "r²SCAN": 2.98}, "at the conduction edge": {"HSE06": 3.35, "HISS": 3.89, "r²SCAN": 3.54}}}, "reaction_energy_at_mid-gap_eV": {"exchanging atoms with Cl₂ molecules": {"r²SCAN": -1.69}, "from HCl, giving off 1/2 H₂": {"r²SCAN": -0.72}}, "effect on the gap of amorphous In₂O₃": {"bare, it has the charge +2 across the gap, as a fixed charge or an ionised donor; with the passivant, it has the charge +1 across the gap, as a fixed charge or an ionised donor": ["HSE06", "HISS", "r²SCAN"]}, "lowest_held_charges_as_the_Fermi_level_rises_through_that_gap": {"bare": {"HSE06": ["+2"], "HISS": ["+2"], "TASK": ["+2", "0"], "r²SCAN": ["+2"]}, "passivated": {"HSE06": ["+1"], "HISS": ["+1"], "r²SCAN": ["+1"]}}, "charge_transition_levels_eV": {"bare": {"+2/+1, which are never the lowest together in HSE06": {"HSE06": 2.52, "HISS": 3.31, "TASK": 2.17, "r²SCAN": 1.67}, "+2/0": {"HSE06": 2.49, "HISS": 3.21, "TASK": 1.97, "r²SCAN": 1.66}, "+1/0, which are never the lowest together in HSE06": {"HSE06": 2.47, "HISS": 3.11, "TASK": 1.76, "r²SCAN": 1.66}}, "passivated": "No deep level was found."}, "agreement_of_the_functionals": {"spread_of_the_binding_energy_at_mid-gap": "0.65 eV, or 28% of HSE06's binding energy", "all_give_the_reaction_with_the_elements_one_sign": true, "all_give_one_effect_on_the_gap": true}, "bare_at_mid-gap_in_HSE06": [{"charge": "+2", "net_spin_moment_mu_B": 0, "atoms": [{"atom": "In30", "bonds_angstrom": {"O217": 2.001, "O173": 2.034, "O70": 2.105, "O128": 2.129}, "bond_angles_degrees": [86.2, 101.0, 108.9, 113.3, 116.0, 126.9], "iao_charge": 1.22, "iao_charge_in_the_clean_stack": 1.22}, {"atom": "In52", "bonds_angstrom": {"O71": 2.056, "O66": 2.09, "O99": 2.094, "O83": 2.122, "O233": 2.241}, "iao_charge": 1.22, "iao_charge_in_the_clean_stack": 1.21}, {"atom": "In4", "bonds_angstrom": {"O66": 2.092, "O85": 2.108, "O79": 2.119, "O69": 2.211, "O70": 2.236}, "iao_charge": 1.22, "iao_charge_in_the_clean_stack": 1.22}, {"atom": "In34", "bonds_angstrom": {"O226": 2.035, "O88": 2.059, "O194": 2.267, "O85": 2.279, "O217": 2.281}, "iao_charge": 1.23, "iao_charge_in_the_clean_stack": 1.23}, {"atom": "In13", "bonds_angstrom": {"O60": 2.052, "O185": 2.055, "O56": 2.116, "O84": 2.118, "O174": 2.22}, "iao_charge": 1.19, "iao_charge_in_the_clean_stack": 1.19}, {"atom": "O90", "bonds_angstrom": {"In1": 2.104, "In38": 2.111, "Hf146": 2.277}, "bond_angles_degrees": [99.7, 103.2, 109.8], "iao_charge": -0.83, "iao_charge_in_the_clean_stack": -0.81}, {"atom": "In20", "bonds_angstrom": {"O97": 2.019, "O104": 2.029, "O233": 2.035, "O70": 2.193}, "bond_angles_degrees": [97.4, 106.9, 106.9, 107.6, 107.9, 128.6], "iao_charge": 1.25, "iao_charge_in_the_clean_stack": 1.24}, {"atom": "O117", "bonds_angstrom": {"In39": 2.092, "In23": 2.12, "In45": 2.131}, "bond_angles_degrees": [95.5, 111.1, 127.5], "iao_charge": -0.82, "iao_charge_in_the_clean_stack": -0.82}], "distances_across_the_defect_angstrom": {"In52–In4": 3.64, "In30–In34": 3.67, "In30–In4": 3.68, "In4–In34": 3.98, "In30–In52": 4.21, "In52–In34": 5.37}, "new_bonds_angstrom": {"In13–O174": 2.22, "In51–O61": 2.27}, "broken_bonds_angstrom": {"In13–O90": 2.87, "In20–O117": 2.75, "In24–O61": 3.07, "In39–O109": 2.82, "In51–O83": 2.82}, "largest_move_of_a_host_atom_angstrom": {"within 5 Å": 0.54, "beyond": 0.55}, "included_correction_for_periodic_images_eV": 0.12}], "passivated_in_HSE06": [{"charge": "+1", "net_spin_moment_mu_B": 0, "atoms": [{"atom": "Cl251", "bonds_angstrom": {"In52": 2.566, "In30": 2.65, "In34": 2.724}, "bond_angles_degrees": [83.7, 103.1, 157.8], "iao_charge": -0.16}, {"atom": "In13", "bonds_angstrom": {"O60": 2.06, "O84": 2.069, "O185": 2.074, "O56": 2.095, "O174": 2.211}, "iao_charge": 1.19, "iao_charge_in_the_clean_stack": 1.19}, {"atom": "O90", "bonds_angstrom": {"In1": 2.11, "In38": 2.111, "Hf146": 2.25}, "bond_angles_degrees": [99.3, 104.7, 108.3], "iao_charge": -0.83, "iao_charge_in_the_clean_stack": -0.81}], "new_bonds_angstrom": {"In13–O174": 2.21, "In30–Cl251": 2.65, "In34–Cl251": 2.72, "In52–Cl251": 2.57}, "broken_bonds_angstrom": {"In13–O90": 2.88}, "largest_move_of_a_host_atom_angstrom": {"within 5 Å": 0.41, "beyond": 0.57}, "included_correction_for_periodic_images_eV": 0.02, "near_atoms_angstrom": {"Cl251": [0.0, 0.0, 0.0], "In52": [1.11, 1.73, -1.54], "In30": [0.43, 0.99, 2.42], "In34": [-2.02, -1.35, 1.24], "In41": [-1.4, -0.76, -2.42], "O128": [2.44, 0.78, 1.58], "O226": [-0.51, -2.74, 1.18], "O99": [0.53, 0.26, -2.99], "In4": [-2.02, 2.36, 0.09], "O217": [-0.88, -0.45, 2.98], "O58": [0.07, -2.3, -2.19], "O69": [-2.48, 1.13, -1.7], "O85": [-3.0, 0.72, 0.98], "O83": [2.98, 0.64, -1.25], "O66": [-0.42, 3.11, -1.02], "O194": [-2.81, -1.46, -0.96], "O70": [-0.7, 2.71, 1.89], "In1": [-1.9, 3.52, 3.69], "O90": [-1.16, 2.4, 5.32], "O84": [-4.27, -0.03, 4.68], "O185": [-2.07, -1.3, 5.89], "In38": [0.86, 2.94, 5.64], "In13": [-3.06, 0.47, 6.29], "O56": [-1.73, 1.26, 7.7], "O60": [-3.97, 2.3, 6.59], "Hf146": [-2.09, 3.35, 7.13], "O174": [-4.44, -0.97, 7.25]}}], "charges_tried_and_not_held_with_the_passivant": {"r²SCAN": {"+3": "a hole lay in the stack's own filled states, wholly or in part", "+2": "the charge or a change of bonds went elsewhere in the stack", "0": "an electron lay in the stack's own empty states, wholly or in part"}}, "run_times": ["r²SCAN relaxation in our DFT code, 22 runs (249 to 250 atoms): 114 to 1,144 s each on 16 vCPUs (AMD EPYC, AMD EPYC 9755, Intel Xeon, Intel Xeon 6975P-C).", "search of the defect's forms with the learned potential PET-MAD, 4 runs (249 to 250 atoms): 99 to 223 s each on 16 vCPUs (AMD EPYC, Intel Xeon).", "r²SCAN single point with a search for lower states in our DFT code, 5 runs (249 to 250 atoms): 163 to 352 s each on 32 vCPUs (AMD EPYC, Intel Xeon).", "r²SCAN rough single points on the proposed forms in our DFT code, 7 runs (249 to 250 atoms): 55 to 314 s each on 16 vCPUs (AMD EPYC, Intel Xeon).", "relaxations with a learned potential, and not DFT, 8 runs (249 to 250 atoms): 7 to 15 s each on one shared H100.", "HSE06 relaxation in our DFT code (250 atoms): 29 s on one H200.", "HSE06 single point with a search for lower states in our DFT code (250 atoms): 55 s on one H200.", "HSE06 relaxation in our DFT code, 3 runs (249 atoms): 436 to 2,495 s each on 32 vCPUs (AMD EPYC, AMD EPYC 9755).", "HSE06 single point with a search for lower states in our DFT code, 3 runs (249 atoms): 1,941 to 2,490 s each on 32 vCPUs (AMD EPYC, Intel Xeon).", "HISS single point with a search for lower states in our DFT code, 3 runs (249 atoms): 1,483 to 3,348 s each on 32 vCPUs (AMD EPYC, AMD EPYC 9755, Intel Xeon).", "HISS single point with a search for lower states in our DFT code (250 atoms): 83 s on one H200.", "TASK single point with a search for lower states in our DFT code, 4 runs (249 to 250 atoms): 154 to 820 s each on 32 vCPUs (AMD EPYC, AMD EPYC 9755, Intel Xeon).", "HSE06 relaxation in our DFT code (250 atoms): 26 s on one H100.", "HSE06 single point with a search for lower states in our DFT code (250 atoms): 71 s on one H100.", "HISS single point with a search for lower states in our DFT code (250 atoms): 90 s on one H100.", "r²SCAN relaxation in our DFT code (250 atoms): 20 s on one H100."]}